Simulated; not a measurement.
{"formula": "Zr5Si3", "space_group": "P6_3/mcm", "property": "relaxed structure and ground state", "method": {"name": "r²SCAN", "program": "dft", "in_general": "The crystal is relaxed with density functional theory in a plane-wave PAW code, using r²SCAN, a meta-GGA functional, with spin. DFT starts from a learned potential's guess (PET-MAD or PET-OMat) where that lies near the starting structure, and from the starting structure too where the guess goes far. A few collinear magnetic orders are tried wherever a moment survives, and the relaxation keeps the starting symmetry unless such an order lowers it. All this is at 0 K, for perfectly ordered crystals, without zero-point energy, spin–orbit coupling, a Hubbard U or long-range dispersion forces."}, "values": {"volume_Å3_per_atom": 19.29, "density_g_per_cm3": 5.82, "formation_energy_eV_per_atom": -0.868, "cohesive_energy_eV_per_atom": 6.17, "band_gap_eV": 0.0, "magnetic_order": "none"}, "structure": {"cell": {"a": 7.997, "c": 5.573}, "sites": [["Zr", "4d", "1/3", "2/3", 0], ["Zr", "6g", 0.2543, 0, 0.25], ["Si", "6g", 0.6112, 0, 0.25]], "relaxed_in": "r²SCAN", "starting_structure": "a measured one from the Crystallography Open Database", "before_relaxation": {"space_group": "P6_3/mcm", "cell": {"a": 7.886, "c": 5.558}, "sites": [["Zr", "4d", "1/3", "2/3", 0], ["Zr", "6g", 0.25, 0, 0.25], ["Si", "6g", 0.61, 0, 0.25]]}}, "measured": ["Measured at an unlisted temperature: a = 7.886 Å and c = 5.558 Å (Monatshefte für Chemie 84, 677, 1953; COD 1540890). The relaxed volume is 3.1% larger. In the measured cell, the relaxed fractional coordinates put every atom within 0.04 Å of its measured place."], "notes_on_the_results": {"notes": ["Relaxed Zr₅Si₃: space group P6_3/mcm, 16 atoms in the primitive cell, 19.29 Å³ per atom, 5.82 g/cm³", "Neighbours: Zr1 has 8 Zr (2 at 2.79 and 6 at 3.34 Å) and 6 Si at 2.84 Å. Zr2 has 5 Si (2 at 2.73, 1 at 2.85 and 2 at 2.99 Å) and 10 Zr (4 at 3.34, 4 at 3.45 and 2 at 3.52 Å). Si has 9 Zr at 2.73 to 2.99 Å. The shortest Si–Si distance is 3.31 Å.", "Formation energy: −0.868 eV per atom, from ω-Zr (space group P6/mmm, lower in r²SCAN than its usual form) and Si (space group Fd-3m).", "Cohesive energy: 6.17 eV per atom, from free atoms. The elements' own are Zr 5.69, Si 4.67. The calculated values leave out spin–orbit coupling, which lowers the cohesive energy of this crystal by 0.07 eV per atom, to 6.10. That estimate has only the changes in the elements' own cohesive energies.", "Magnetism: no moments. No lower state came from starting with parallel or opposed spins.", "Band gap (r²SCAN): none, so it is a metal. The density of states at the Fermi level, averaged over about 0.1 eV, is 0.37 per eV per atom."]}, "run_times": {"this_calculation": ["r²SCAN single point, 9 runs (16 atoms): from 6 s (175 k-points, light settings) to 53 s (175 k-points, spin-polarised, light settings) on 4 vCPUs (AMD EPYC), summing to 4.0 min.", "r²SCAN single point, 4 runs: from 6 s (16 atoms, 441 k-points) to 2.6 min (32 atoms, 100 k-points, spin-polarised, light settings) on 16 vCPUs (AMD EPYC), summing to 3.6 min.", "r²SCAN relaxation (16 atoms, 175 k-points, 4 steps): 31 s on 16 vCPUs (AMD EPYC).", "r²SCAN single point with band energies (16 atoms, 175 k-points, bands at 96 k-points): 7 s on 16 vCPUs (AMD EPYC).", "Together these used 84 vCPU-minutes."]}}